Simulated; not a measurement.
{"formula": "Zn2TeSe", "space_group": "P-4m2", "property": "point defect", "of": {"defect": "Te on Zn's site"}, "method": {"name": "r²SCAN+rVV10 supercell at one k-point, searched from several starting structures in PBEsol, corrected for its size, and set against HSE06's band edges", "program": "VASP 6.6.1, with our DFT code for the band edges and the permittivity, and pydefect 0.10.1 for the correction", "known_error": "This sort of defect wasn't checked systematically, but donors' levels deeper than 0.1 eV were 0.4 eV from measured ones on average, and anion vacancies' 0.6 eV; formation energies were 0.5 eV off for Schottky and Frenkel pairs, nearly all in halides, and a like calculation of neutral oxygen vacancies was 0.8 eV off."}, "notes": ["Charges from +4 to −2 were calculated, in a supercell of 48 atoms whose images lie 11.0 Å apart. There, at one mean-value k-point, away from Γ, VASP relaxed 28 defect structures with PBEsol, and then, with r²SCAN+rVV10, the best at each charge that the defect held. A relaxation stops, often at its first step in the second functional, once it is predicted to gain under 4 meV more in the first or 8 meV in the second, and that gain is counted. One that runs out of steps may have up to 50 meV left. The size correction (after Kumagai and Oba) uses a static permittivity of 9.9 to 10.1 by axis.", "The remaining notes are on the crystal's structure and ground state.", "The gap in r²SCAN+rVV10 is typically 20 to 30% too narrow, by our tests.", "With spin–orbit coupling a gap in r²SCAN+rVV10 is usually too narrow, so it needn't be nearer the real one than the gap without."], "caution": "Some of these results are doubtful; see the notes after them.", "structure": {"cell": {"a": 4.152, "c": 5.847}, "sites": [["Zn", "2g", 0, 0.5, 0.2686], ["Te", "1a", 0, 0, 0], ["Se", "1c", 0.5, 0.5, 0.5]], "relaxed_in": "r²SCAN+rVV10", "starting_structure": "an ordered model of a disordered alloy, made by putting other elements into a structure from the Materials Project or the Crystallography Open Database and relaxing it with the learned potential PET-OMat"}, "values": {"host_band_gap_eV": 1.99, "stable_charges": [2, 1, 0, -1, -2], "transition_levels": [{"charges": "+2/+1", "above_valence_band_eV": 0.15, "below_conduction_band_eV": 1.84}, {"charges": "+1/0", "above_valence_band_eV": 0.57, "below_conduction_band_eV": 1.42}, {"charges": "0/-1", "above_valence_band_eV": 1.45, "below_conduction_band_eV": 0.53}, {"charges": "-1/-2", "above_valence_band_eV": 1.56, "below_conduction_band_eV": 0.43}], "formation_energy_with_fermi_level_at_valence_band_top_eV": {"+2": 1.27, "+1": 1.42, "0": 1.98, "-1": 3.44, "-2": 5.0}, "formation_energy_with_fermi_level_in_mid_gap_eV": 1.98, "growth_for_these_energies": {"favours_the_defect": "most", "chemical_potentials_from_elements_at_0_K_eV": {"Te": 0.0, "Zn": -1.07}, "in_equilibrium_with": ["the phases into which the crystal would decompose, in its place", "elemental Te", "solid ZnSe from the Materials Project"]}, "opposite_growth": {"chemical_potentials_from_elements_at_0_K_eV": {"Te": -1.07, "Zn": 0.0}, "in_equilibrium_with": ["the phases into which the crystal would decompose, in its place", "elemental Zn", "solid ZnSe from the Materials Project"], "adds_to_formation_energy_eV": 2.14}, "unpaired_electrons": {"+2": 0, "+1": 1, "0": 0, "-1": 1, "-2": 0}, "capture_of_a_carrier": {"charge_before": 1, "captures": "electron", "zero_phonon_line_eV": 1.42, "relaxation_energy_eV": 0.53, "mean_phonon_energy_meV": 15, "huang_rhys_factor": null, "classical_barrier_to_nonradiative_capture_eV": 0.38, "emission_peak_if_radiative_eV": 0.89, "emission_width_at_300_K_eV": 0.39}}, "ground_state": {"method": "r²SCAN+rVV10", "program": "our DFT code", "energy_above_hull_meV_per_atom": 25, "magnetic_order": "none"}, "repeats": [{"of": "the study of a defect", "report": ["Where the record gives no value, any figure that this repeat has for it isn't a value either.", "With r²SCAN+rVV10, our DFT code recomputed the charge states that are stable or nearly so, on VASP's structures, with its own PAW files and elemental energies. The conditions of growth, the permittivity and HSE06's shift of the band edges weren't recomputed. Our DFT code's orbitals weren't examined, so VASP's runs decide which states count, and which of them move with a band edge. VASP's values are in brackets. Counting from the valence-band top, it has (+2/+1) at 0.16 eV (0.15 eV); (+1/0) at 0.57 eV (0.57 eV); (0/−1) at 1.47 eV (1.45 eV); (−1/−2) at 1.57 eV (1.56 eV). The defect's formation energy in mid-gap is 1.98 eV (1.98 eV), and its emission peaks at 0.89 eV (0.89 eV). The band is 0.39 eV wide (0.39 eV) at 300 K, but that keeps the phonons' energy from VASP's forces. The light is that of the transition that was picked from VASP's levels, and its relaxation is 0.53 eV (0.53 eV).", "The repeat doesn't remove any doubt that the notes give."], "run_times": {"this_calculation": ["Our DFT code, r²SCAN+rVV10 single point, 7 runs (48 atoms, 1 k-point): from 23 s (charged cell) to 47 s (spin-polarised, charged cell) on 4 vCPUs (AMD EPYC), summing to 3.6 min.", "pydefect, finite-size charge corrections, 5 runs: 2 s each on 4 vCPUs, summing to 10 s.", "Our DFT code, r²SCAN+rVV10 single point with band energies, 2 runs (4 atoms, 245 k-points): 8 s (bands at 26 k-points) and 9 s (bands at 4 k-points) on 4 vCPUs (AMD EPYC).", "Together these used 16 vCPU-minutes."]}}], "notes_on_the_results": {"notes": ["Aligned by the mean electrostatic potential, HSE06's valence-band top lies 0.27 eV below r²SCAN+rVV10's, and its conduction-band bottom 0.25 eV above r²SCAN+rVV10's, whose gap is 1.46 eV with the supercell's settings. These values leave out spin–orbit coupling, which narrows the ground state's gap by 0.23 eV. Unless it is said below, a deep level stays put while those edges move, so its depth changes by that edge's shift.", "At a charge of +2, it has 2 Se at 2.78 to 2.82 Å and 2 Te at 2.83 Å, where Zn had 2 Se at 2.48 Å and 2 Te at 2.60 Å. At a charge of +1, with one unpaired electron and 81% of the atoms' spin on two Te, it has 2 Se at 2.74 to 2.77 Å and 2 Te at 2.82 to 3.24 Å, where Zn had 2 Se at 2.48 Å and 2 Te at 2.60 Å, and lies 0.6 Å off the site. At a charge of 0, it has 1 Se at 2.76 Å and 2 Te at 2.82 to 2.85 Å, where Zn had 2 Se at 2.48 Å and 2 Te at 2.60 Å, and lies 1.0 Å off the site, and one Se atom has moved 0.7 Å away from the defect's site. At a charge of −1, with one unpaired electron and 48% of the atoms' spin on one Te, it has 1 Se at 2.56 Å, 1 Zn at 2.67 Å and 1 Te at 3.10 Å, where Zn had 2 Se at 2.48 Å and 2 Te at 2.60 Å, and lies 1.4 Å off the site, and one Se atom has moved 1.2 Å away from the defect's site. At a charge of −2, it has 2 Zn at 2.59 to 3.07 Å, 1 Se at 2.59 Å and 1 Te at 3.10 Å, where Zn had 2 Se at 2.48 Å and 2 Te at 2.60 Å, and lies 1.6 Å off the site, and one Se atom has moved 1.4 Å away from the defect's site.", "These energies put the crystal 25 meV per atom above its competing phases of other formulas, which is within the functional's error, so it is taken as level with them, which narrows the chemical potentials' range or fixes them.", "At a charge of +1 the defect can capture an electron from the conduction-band bottom, which frees 1.42 eV. The atoms then move, by 16.0 amu^½ Å in mass-weighted distance, and give 0.53 eV to phonons, so the emission peaks at 0.89 eV. Of that relaxation, 0.07 eV is the correction for the cell's size, mostly for the ions' polarisation beyond it. The motion and its forces are only those within the cell. By the forces that set off that motion, the phonons' mean energy is 15 meV, and so the Huang–Rhys factor is 35. That makes the band 0.21 eV wide at half its height in the cold, and 0.39 eV at 300 K. The two states' parabolas cross 0.38 eV up, which is the classical barrier to capture without light. Any error in HSE06's gap passes into these energies. Stiff modes rule the phonons' mean energy, and far softer ones the atoms' motion, so that Huang–Rhys factor can't be trusted. In our tests in GaN, this method's emission peaks were 0.15 to 0.9 eV too low.", "That near the valence-band top, and at so high a charge, (+2/+1) may not lie in the gap at all, given the error of the correction for the cell's size.", "The level (+2/+1) lies inside r²SCAN's own valence band, and would leave the gap if it moved with that edge to HSE06's. The charge −1 is stable by only 0.05 eV, which is within this method's error, so it may not be stable at all. Only the nearest neighbours are listed, so longer bonds may be left out.", "The remaining notes are on the crystal's structure and ground state.", "Another structure of this formula, one from Alexandria in space group I-42d, lies 11 meV per atom below the crystal."]}, "run_times": {"this_property": ["Our DFT code, r²SCAN single point, 2 runs (4 atoms): 8 s (96 k-points) and 14 s (392 k-points) on 4 vCPUs (Intel Xeon).", "Our DFT code, r²SCAN single point with band energies, 3 runs (4 atoms): from 7 s (96 k-points, bands at 3 k-points) to 19 s (96 k-points, bands at 78 k-points) on 4 vCPUs (Intel Xeon), summing to 35 s.", "Our DFT code, HSE06 single point with band energies (4 atoms, 108 k-points, bands at 1 k-point): 13 s on 16 vCPUs (AMD EPYC).", "Our DFT code, r²SCAN DFPT Γ-point phonons, permittivity and Born charges with their ground state (4 atoms, 150 k-points, 968-point k-mesh for the density and further k-points of its own for the field's response): 1.9 min on 4 vCPUs (Intel Xeon).", "pydefect, finite-size charge corrections, 26 runs: 2 to 3 s each on 4 vCPUs (Intel Xeon), summing to 56 s.", "Its runs, timed or not, include those on the perfect crystal, and any on an element, but not those behind its hull of competing phases."]}}